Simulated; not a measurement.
{"formula": "Mn2PtS6", "space_group": "C2/m", "property": "phonon spectrum", "method": {"name": "harmonic phonons by finite displacements in r²SCAN+rVV10", "program": "The DFT code for the forces and phonopy 4.13 for the interpolation, with our own scripts for the force constants and sums", "known_error": "In our tests of r²SCAN on magnetic insulators, mostly with a U, the highest optical frequency at Γ, without any longitudinal shift, was typically 1% from the measured one and at worst 35% (17 crystals), and the entropy, which lacks the spins' part, up to 22% too low (4)."}, "notes": ["The force constants are from frozen waves at 6 distinct wavevectors, on a superlattice that is at least 6 Å across.", "The LO–TO splitting is from Born charges and ε∞ found by perturbation theory with PBEsol+U, on the crystal as relaxed in PBEsol+U, with a U of 3.9 eV on Mn, so the longitudinal modes and the highest frequency are less sure than the rest.", "The sums over the modes are given whether or not the crystal survives to each temperature, and leave out anharmonicity, thermal expansion and the spins' part.", "An instability between the calculated wavevectors could be missed, as could a weak one to a uniform strain.", "The Debye temperature is that of a Debye spectrum with the same mean frequency, and can lie far from the usual one, which rests on the sound waves.", "The dispersion's lines are in the reciprocal axes of the conventional cell, and run from Γ up to the wave that doubles the primitive cell. A point with * is interpolated, which is least sure for the lowest branches, and can make a real mode imaginary. At ζ = 0 the longitudinal modes have their shift for that direction. On a superlattice under 10 Å across, a low mode with * can be off by half or more, as one was in our test of HfVGe.", "Wavevectors q are in the reciprocal axes of the conventional cell.", "The values leave out spin–orbit coupling.", "The remaining notes are on the crystal's structure and ground state.", "Without a U, the gap in r²SCAN+rVV10 of a compound with moments on an open d shell can be several times too narrow.", "r²SCAN+rVV10 can choose the wrong magnetic order, or give one to a crystal that really has none."], "caution": "Some of these results are doubtful; see the notes after them.", "values": {"has_imaginary_modes": false, "highest_frequency_cm-1": 380, "optical_frequencies_at_gamma_cm-1": [91, 104, 106, 123, 153, 183, 253, 258, 264, 272, 283, 287, 293, 303, 306, 306, 315, 315, 319, 327, 338, 348, 356, 376], "frequencies_at_zone_boundary_cm-1": {"q = (1, 0, 1/2)": [23, 23, 51, 96, 103, 105, 120, 157, 188, 255, 258, 261, 271, 283, 284, 295, 303, 303, 307, 311, 315, 318, 326, 343, 344, 362, 380], "q = (1, 0, 0)": [41, 47, 58, 68, 85, 111, 127, 139, 208, 245, 259, 261, 274, 278, 279, 301, 303, 311, 313, 318, 321, 321, 337, 344, 354, 359, 370], "q = (0, 0, 1/2)": [43, 52, 57, 68, 86, 112, 133, 136, 205, 246, 258, 265, 270, 276, 279, 301, 304, 308, 311, 314, 319, 327, 336, 341, 352, 360, 371], "q = (1/2, 1/2, 0)": [96, 123, 130, 138, 158, 163, 185, 207, 213, 252, 257, 258, 274, 290, 295, 298, 301, 305, 306, 307, 315, 318, 322, 329, 350, 356, 357], "q = (1/2, 1/2, 1/2)": [96, 122, 128, 142, 158, 165, 184, 203, 210, 255, 259, 261, 272, 287, 294, 299, 302, 302, 306, 310, 316, 316, 321, 329, 348, 354, 357]}, "dispersion_cm-1": {"(ζ, 0, 0)": {"ζ = 0": [0, 0, 0, 91, 104, 105, 123, 154, 183, 253, 258, 264, 272, 283, 291, 296, 303, 306, 307, 315, 317, 319, 327, 345, 348, 356, 376], "ζ = 1/2*": [21, 32, 51, 70, 89, 119, 133, 135, 198, 248, 259, 267, 269, 281, 282, 299, 302, 309, 315, 317, 318, 320, 330, 345, 351, 358, 373], "ζ = 1": [41, 47, 58, 68, 85, 111, 127, 139, 208, 245, 259, 261, 274, 278, 279, 301, 303, 311, 313, 318, 321, 321, 337, 344, 354, 359, 370]}, "(0, ζ, 0)": {"ζ = 0": [0, 0, 0, 91, 104, 106, 123, 153, 183, 253, 258, 264, 272, 287, 293, 300, 303, 306, 306, 315, 315, 325, 327, 338, 348, 356, 376], "ζ = 1/2*": [95, 122, 130, 138, 158, 164, 184, 209, 212, 252, 254, 259, 275, 291, 295, 296, 303, 304, 307, 311, 312, 315, 324, 328, 353, 354, 358], "ζ = 1": [41, 47, 58, 68, 85, 111, 127, 139, 208, 245, 259, 261, 274, 278, 279, 301, 303, 311, 313, 318, 321, 321, 337, 344, 354, 359, 370]}, "(0, 0, ζ)": {"ζ = 0": [0, 0, 0, 91, 104, 105, 123, 154, 183, 253, 258, 264, 272, 283, 290, 296, 303, 306, 307, 315, 317, 319, 327, 345, 348, 356, 376], "ζ = 1/4*": [23, 32, 52, 71, 90, 122, 131, 136, 196, 249, 259, 267, 268, 281, 282, 299, 302, 307, 313, 315, 319, 320, 329, 344, 350, 359, 373], "ζ = 1/2": [43, 52, 57, 68, 86, 112, 133, 136, 205, 246, 258, 265, 270, 276, 279, 301, 304, 308, 311, 314, 319, 327, 336, 341, 352, 360, 371]}}, "density_of_states": {"bin_width_cm-1": 20, "percent_of_modes": [0, 1, 2, 3, 4, 4, 7, 4, 3, 4, 3, 0, 7, 8, 11, 18, 12, 9, 2]}, "mean_frequency_cm-1": 248, "mean_frequency_by_element_cm-1": {"Mn": 230, "Pt": 148, "S": 270}, "debye_temperature_of_the_mean_frequency_K": 475, "widest_gap_cm-1": 32, "branch_groups": [{"branches": 9, "range_cm-1": [0, 213], "kinetic_energy_percent": {"S": 38, "Mn": 35, "Pt": 27}}, {"branches": 18, "range_cm-1": [245, 380], "kinetic_energy_percent": {"S": 81, "Mn": 16}}], "zero_point_energy_meV_per_atom": 46.1, "vibrational_free_energy_meV_per_atom": {"50 K": 46, "100 K": 44, "200 K": 32, "298 K": 11, "600 K": -94, "1000 K": -292}, "vibrational_entropy_J_per_K_mol_atoms": {"50 K": 1.7, "100 K": 6.2, "200 K": 16.5, "298 K": 24.7, "600 K": 40.9, "1000 K": 53.4}, "isochoric_heat_capacity_J_per_K_mol_atoms": {"50 K": 3.5, "100 K": 10.3, "200 K": 18.9, "298 K": 21.9, "600 K": 24.1, "1000 K": 24.6}, "isochoric_specific_heat_at_298_K_J_per_g_K": 0.396, "mean_on_site_force_constant_N_per_m": {"Mn": 203, "Pt": 342, "S": 148}, "rms_displacement_along_one_axis_at_298_K_Å": {"Mn": 0.085, "Pt": 0.075, "S": 0.088}, "rms_displacement_along_one_axis_at_0_K_Å": {"Mn": 0.042, "Pt": 0.029, "S": 0.048}, "rms_displacement_by_axis_at_298_K_Å": {"Mn": {"a": 0.093, "b": 0.075, "c": 0.092}, "Pt": {"a": 0.086, "b": 0.062, "c": 0.078}, "S": {"a": 0.095, "b": 0.082, "c": 0.09}}}, "structure": {"cell": {"a": 15.04, "b": 3.42, "c": 6.907, "beta": 104.62}, "sites": [["Mn", "4i", 0.3313, 0, 0.6645], ["Pt", "2a", 0, 0, 0], ["S", "4i", 0.1639, 0, 0.0993], ["S", "4i", 0.1709, 0, 0.5698], ["S", "4i", 0.4925, 0, 0.7578]], "relaxed_in": "r²SCAN+rVV10", "starting_structure": "a calculated one from the Alexandria database"}, "ground_state": {"method": "r²SCAN+rVV10", "program": "dft", "energy_above_hull_meV_per_atom": 20, "magnetic_order": "antiferromagnetic"}, "notes_on_the_results": {"notes": ["The optical frequencies at Γ are without the shift of the longitudinal modes, which takes none above the highest.", "The zone's boundary is listed only where a wave doubles the cell. The softest mode there has 40% of its kinetic energy on Pt, 38% on S and 22% on Mn.", "The displacements are rough, since they rest on long waves that slide layers, chains or molecules past one another.", "The forces are those of its calculated antiferromagnetic order at 0 K."]}, "run_times": {"this_property": ["r²SCAN+rVV10 single point, 81 runs (spin-polarised): from 24 s (18 atoms, 144 k-points) to 2.7 min (36 atoms, 72 k-points) on 16 vCPUs (AMD EPYC), summing to 2.0 h.", "PBEsol+U single point, 12 runs (18 atoms, spin-polarised): from 10 s (24 k-points, light settings) to 27 s (40 k-points) on 4 vCPUs (AMD EPYC), summing to 3.9 min.", "PBEsol+U single point (18 atoms, 192 k-points, spin-polarised): 25 s on 16 vCPUs (AMD EPYC).", "PBEsol+U search for the lowest filling of the orbitals, 2 runs (18 atoms, 10 k-points, spin-polarised, light settings): 7 to 8 s each on 4 vCPUs (AMD EPYC).", "PBEsol+U relaxation, 2 runs (18 atoms, spin-polarised): 20 s (144 k-points, 2 steps) and 31 s (60 k-points, 8 steps) on 16 vCPUs (AMD EPYC).", "PBEsol+U single point with band energies, 3 runs (18 atoms, 144 k-points, spin-polarised): from 18 s (bands at 15 k-points) to 38 s (bands at 147 k-points) on 16 vCPUs (AMD EPYC), summing to 81 s.", "PBEsol+U DFPT permittivity and Born charges with their ground state (18 atoms, 144 k-points, 300-point k-mesh for the density and further k-points of its own for the field's response, spin-polarised): 5.6 min on 32 vCPUs (AMD EPYC).", "phonopy, phonon spectrum and thermal properties from given force constants (9 atoms): 3 s on 4 vCPUs (AMD EPYC).", "phonopy, phonon density of states from given force constants (9 atoms): 2 s on 4 vCPUs (AMD EPYC).", "phonopy, phonon dispersion from given force constants (9 atoms): 1 s on 4 vCPUs (AMD EPYC).", "Together these used 37 vCPU-hours."]}}